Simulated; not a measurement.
{"formula": "NaMoO(PO4)", "space_group": "C2/c", "property": "effective masses", "method": {"name": "r²SCAN+U without spin–orbit coupling or phonons, as the bare bands' conductivity masses, averaged over each edge's carriers at 300 K", "program": "The DFT code and BoltzTraP2 26.3.1", "known_error": "We have no test on magnets, whose masses depend strongly on the functional and the U."}, "notes": ["A carrier's mass is the harmonic mean over directions.", "The distance to the next band is the least at one k-point, among the states within 0.1 eV of the edge.", "The moments are held in their order, which a real crystal may have lost at 300 K. Another order, even of nearly the same energy, can halve or double a heavy mass.", "Values are capped at 50 mₑ. A heavier mass is only rough, and the interpolation's noise can make it far too light.", "These masses can depend strongly on the U, and with the same U two codes differed by a quarter in one of our tests. Real carriers in such a crystal may hop as small polarons, which are left out.", "The remaining notes are on the crystal's structure and ground state.", "The gap in r²SCAN+U may be too narrow, but a U on Mo or W can also open a gap in a crystal that is really a metal.", "r²SCAN+U can choose the wrong magnetic order, or give one to a crystal that really has none."], "caution": "Some of these results are doubtful; see the notes after them.", "values": {"electron_mass_mₑ": 0.62, "electron_masses_by_direction_mₑ": {"along c": 0.21, "normal to the bc plane": "over 50", "along b": "over 50"}, "electron_density_of_states_mass_mₑ": 7.2, "effective_density_of_conduction_states_at_300_K_per_cm3": 4.8e+20, "distance_to_the_next_conduction_band_of_its_spin_eV": 0.0, "hole_mass_mₑ": 0.41, "hole_masses_by_direction_mₑ": {"along c": 0.14, "normal to the bc plane": "over 50", "along b": "over 50"}, "hole_density_of_states_mass_mₑ": 5.9, "effective_density_of_valence_states_at_300_K_per_cm3": 3.6e+20, "distance_to_the_next_valence_band_of_its_spin_eV": 0.0}, "structure": {"cell": {"a": 6.71, "b": 8.644, "c": 7.256, "beta": 114.96}, "sites": [["Na", "4e", 0, 0.3313, 0.25], ["Mo", "4a", 0, 0, 0], ["P", "4e", 0, 0.6796, 0.25], ["O", "4e", 0, 0.0668, 0.25], ["O", "8f", 0.1021, 0.2201, 0.6357], ["O", "8f", 0.1754, 0.428, 0.9023]], "relaxed_in": "r²SCAN+U (U = 2.7 eV on Mo)", "starting_structure": "a calculated one from the Alexandria database"}, "ground_state": {"method": "r²SCAN+U", "program": "dft", "energy_above_hull_meV_per_atom": 0, "magnetic_order": "antiferromagnetic"}, "notes_on_the_results": {"notes": ["Electrons: 0.21 mₑ along c, 52 normal to the bc plane and over 110 along b, with a harmonic mean of 0.62. Their density-of-states mass, with all bands and valleys, is 7.16 mₑ. At the edge's own wavevector, the next band of its spin lies 0.09 eV higher. Among the states within 0.1 eV of the edge, that vertical distance falls to zero.", "Holes: 0.14 mₑ along c, 92 normal to the bc plane and 160 along b, with a harmonic mean of 0.41. Their density-of-states mass, with all bands and valleys, is 5.94 mₑ. At the edge's own wavevector, the next band of its spin lies 0.03 eV lower. Among the states within 0.1 eV of the edge, that vertical distance falls to zero.", "The magnetic cell is twice as large as the crystal's primitive cell. That folds the bands, so the next band can be the same one, brought from another wavevector.", "The interpolation failed our checks on a uniform k-mesh of 144 points, so these masses are from one of 400, with any finer points near the band edges.", "A check of the slopes at some points suggests that the interpolation makes the holes about 10% too heavy."]}, "run_times": {"this_property": ["r²SCAN+U single point with band energies, 17 runs (32 atoms, 120 k-points, spin-polarised): from 38 s (bands at 2 k-points) to 3.5 min (bands at 320 k-points) on 16 vCPUs (Intel Xeon), summing to 31 min.", "BoltzTraP2, band interpolation and Boltzmann transport (32 atoms, 8 bands, 783 irreducible k-points): 25 s on 4 vCPUs (AMD EPYC).", "BoltzTraP2, band interpolation and Boltzmann transport (32 atoms, 8 bands, 2,303 irreducible k-points): 2.0 min on 32 vCPUs (Intel Xeon).", "Together these used 9.5 vCPU-hours."]}}